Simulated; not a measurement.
{"property": "adsorption energy", "adsorbate": "TeEt2", "adsorbate_name": "diethyltellurium", "adsorbate_formula": "C4H10Te", "surface": "bare Cu(111)", "series": ["Adsorption of compounds of Te on bare Cu(111), changing the ligands", "Adsorption of the compounds MEt2 on bare Cu(111), changing the central atom M", "Adsorption of TeEt2 on the metals, nitrides and oxides that meet in selective deposition, changing the surface"], "definition": "The energy of the slab with one adsorbate, less those of the relaxed clean slab and the free adsorbate, so that a negative one means binding. It has no zero-point, thermal or spin–orbit term.", "method": "Plane-wave PAW DFT, with a dipole correction and Gaussian smearing of 0.2 eV, extrapolated to none. r²SCAN+rVV10 relaxed the slabs at a cutoff of 570 eV with a shifted 2×2 mesh, and their energies are single points with a shifted 4×4 mesh. rev-vdW-DF2 and vdW-DF2 each relaxed the lowest structure and its references again, with no search of its own (so a looser form may be lower in it) and with the slab scaled to its own lattice, at 510 eV (570 for vdW-DF2). The free adsorbate is in a box, at Γ with 0.01 eV of smearing, relaxed from a conformer that the learned potential OrbMol chose. The DFT code's cutoffs are the middle of a smooth edge, and its single points have its search for lower electronic states. The slab's runs have no spin.", "slab": "The slab was cut from the bulk crystal, with 4 atomic layers. The lowest 2 are held at the bulk's places. Its cell has 64 Cu, and one adsorbate on one side, which is 1.14 per nm².", "search": "The learned potential PET-MAD with D3 and another learned potential proposed poses from 240 starts and 48 further moves. DFT took a few steps in 10 trials, and went on to relax 4. The search was for the whole molecule, and didn't look for its reactions, whose products may lie much lower. Starts were put in contact, so a barrier may lie between the gas and a structure here.", "known_errors": "Against 16 measured energies of NH₃ and small organic molecules on Cu, Ag, Au and Pt, r²SCAN+rVV10 failed our check. It missed them by 0.22 eV on average (31% of their mean), always binding too strongly, and changes between like cases by 0.22 eV (42%). The other methods' errors in the energies were 11% in rev-vdW-DF2, 34% in vdW-DF2 and 55% in RPBE (4 cases). None of those adsorbates had Te. Against the RPA on its own structures, on Cu, Ru, Mo and TiN, r²SCAN+rVV10 bound molecules more strongly by 0.42 eV on average (44%, in 38 cases), and atoms and radicals by 0.45 eV (12%, in 17). rev-vdW-DF2 did so by 21% and 13%. In 70 random cases, two searches that were at least as thorough as this one differed by over 0.05 eV in five (by up to 1.2 eV, or about 50%), and in a sixth only one of them found a minimum with the molecule whole. So a lower structure is missed in a few per cent or more. In 25 cases, 1.3 to 2 times the area moved the energy by 0.02 eV on average (1%), and 0.19 at most. On ten metallic faces two more held layers moved CO's and O's energies by 0.06 eV on average (2%), and by 0.13 at most.", "adsorption_energy_eV": {"r²SCAN+rVV10": -1.56, "rev-vdW-DF2": -1.3, "vdW-DF2": -0.86}, "agreement": "The 3 functionals agree on the sign. They span 0.70 eV, or 45% of r²SCAN+rVV10's value.", "log10_of_the_desorption_rate_per_s": {"about": "Only an estimate, which takes the binding energy for the barrier. Its prefactor of 1e16 per second is assumed, and could be off by two or three powers of ten. Each 0.1 eV of error in the energy is about another, and r²SCAN+rVV10 mostly binds too strongly, so the true rate is probably higher, and may lie outside the range. A reaction may come first.", "150 °C": {"r²SCAN+rVV10": -3, "range_over_the_functionals": [-3, 6]}, "300 °C": {"r²SCAN+rVV10": 2, "range_over_the_functionals": [2, 8]}}, "in_r²SCAN+rVV10": {"geometry": {"about": "A bond here is a distance within 0.4 Å of the sum of two covalent radii, or 0.3 Å with H.", "binding": "Its Te is bonded to 2 Cu of the surface.", "bonds_to_the_surface": {"adsorbate Te (which had bonds to 2 C) to surface Cu": {"ang": [2.56, 2.82], "bond_index_ICOBI": [0.28, 0.1]}}, "height_of_its_lowest_Te_over_the_outermost_Cu_ang": 2.4, "its_most_changed_bonds_free_and_adsorbed_ang": {"Te–C": [[2.163, 2.198], [2.163, 2.194]]}, "angles_free_and_adsorbed_deg": {"at its bonded Te": [[95.0], [93.8]]}, "largest_move_in_the_slab_but_for_H_ang": {"Cu": 0.07}, "shortest_distance_to_its_periodic_images_ang": 3.84}, "parts_of_the_energy_eV": {"straining_the_slab": 0.02, "straining_the_adsorbate": 0.07, "between_its_periodic_images_without_the_slab": -0.01, "joining_the_two_in_those_shapes": -1.64}, "rVV10's_term_within_the_whole_eV": -0.56, "bader_charges_e": {"net_on_the_adsorbate's_atoms": 0.18, "at_its_closest_bonds_before_and_after": {"adsorbate Te (which had bonds to 2 C)": [0.36, 0.48], "surface Cu": [-0.03, -0.01]}}, "dipole_of_the_free_adsorbate_debye": 1.59, "work_function_clean_and_covered_eV": [4.93, 3.53], "d_band_centre_of_the_clean_site_from_the_fermi_level_eV": {"Cu": -2.6}, "other_relaxed_structures": [{"binding": "Its Te is bonded to 1 Cu of the surface.", "closest_bonds": ["adsorbate Te (which had bonds to 2 C) to surface Cu, 2.54 Å"], "energy_from_the_same_zero_eV": -1.55}], "structure": {"about": "In Å, from the slab's nearest atom, with z along the outward normal.", "cell_ang": [[10.07, 0.0, 0.0], [-5.035, 8.721, 0.0], [0.0, 0.0, 27.0]], "adsorbate": ["Te 2.31 -2.26 2.42", "C 0.07 -0.29 3.38", "C 1.57 -0.45 3.41", "H -0.31 -0.26 2.35", "H -0.45 -1.09 3.90", "H -0.21 0.66 3.85", "H 1.96 -0.53 4.43", "H 2.09 0.35 2.88", "C 1.45 -5.01 3.53", "C 0.93 -3.59 3.49", "H 0.73 -5.66 4.04", "H 1.59 -5.42 2.53", "H 2.40 -5.08 4.06", "H 0.85 -3.14 4.48", "H -0.02 -3.51 2.97"], "nearest_atoms_of_the_slab": ["Cu 0.00 0.00 0.00", "Cu 1.26 -2.19 0.08", "Cu 1.27 -6.56 0.01", "Cu 3.81 -2.19 0.03", "Cu 2.53 -4.40 0.00", "Cu 2.53 0.01 0.00", "Cu 0.00 -4.39 0.00", "Cu -1.26 -2.20 0.01", "Cu -2.51 -0.01 0.01", "Cu 1.27 2.17 0.02", "Cu -1.25 2.17 0.01", "Cu 3.79 2.17 0.02"]}}, "as_the_other_functionals_relaxed_it": {"rev-vdW-DF2": {"lattice_longer_by_percent": 1.3, "bond_from_its_Te_to_Cu_ang": 2.59}, "vdW-DF2": {"lattice_longer_by_percent": 5.4, "binding": "Its Te is bonded to 1 Cu of the surface.", "bond_from_its_Te_to_Cu_ang": 2.74}}, "orbital_levels_from_the_vacuum_eV": {"about": "An empty level within 1.2 eV of the vacuum is left out.", "r²SCAN+rVV10": {"free_adsorbate": {"highest_filled": -4.81}}}, "runs_below": "They are those on the slab with its adsorbate, and any that ran out of memory. The references' had like inputs, and are left out with their warnings. The first steps were stopped after six on purpose, which the DFT code can call a failure.", "run_times": ["relaxations with a learned potential, and not DFT (79 atoms): 21 s on one shared H100.", "search for poses with the learned potential PET-MAD-S 1.6.0 and D3 (79 atoms): 1,091 s on 16 vCPUs (AMD EPYC).", "r²SCAN+rVV10 first steps from several poses in the DFT code, 3 runs (79 atoms): 551 to 1,505 s each on 8 vCPUs (AMD EPYC).", "r²SCAN+rVV10 relaxation, 4 runs (79 atoms): 124 to 909 s each on 8 vCPUs (AMD EPYC).", "r²SCAN+rVV10 single point, 4 runs (79 atoms): 279 to 562 s each on 16 vCPUs (AMD EPYC).", "rev-vdW-DF2 relaxation (79 atoms): 497 s on 8 vCPUs (AMD EPYC).", "rev-vdW-DF2 single point (79 atoms): 116 s on 16 vCPUs (AMD EPYC).", "vdW-DF2 relaxation (79 atoms): 840 s on 8 vCPUs (AMD EPYC).", "vdW-DF2 single point (79 atoms): 171 s on 16 vCPUs (Intel Xeon)."]}